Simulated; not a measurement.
{"formula": "Ca2LaRuO6", "space_group": "Pc", "property": "surface energy and band edges", "of": {"face": "(0 0 1)", "terminations": ["O, with O at 0.11 Å and CaRu at 0.52 Å beneath it as cut", "O, with CaLa at 0.17 Å beneath it as cut"]}, "method": {"name": "r²SCAN on a slab", "program": "dft"}, "notes": ["The cut breaks 12.2 Ca–O (2.29 to 2.83 Å), 9.1 La–O (2.41 to 2.92 Å) and 3.0 Ru–O (1.96 Å) bonds per nm², for the two new faces together.", "The slab's two sides differ, so its energy and stress are their means, and any pair of numbers is in the order of the terminations.", "The slab is bare and stoichiometric. A learned potential (PET-OMat) chose its cut.", "The remaining notes are on the crystal's structure and ground state.", "r²SCAN can choose the wrong magnetic order, or give one to a crystal that really has none."], "caution": "Some of these results are doubtful; see the notes after them.", "structure": {"cell": {"a": 5.603, "b": 5.854, "c": 9.805, "beta": 124.66}, "sites": [["Ca", "2a", 0, 0.1905, 0], ["Ca", "2a", 0.2649, 0.2467, 0.7475], ["La", "2a", 0.5256, 0.305, 0.4938], ["Ru", "2a", 0.7631, 0.2497, 0.2453], ["O", "2a", 0.0978, 0.2018, 0.4751], ["O", "2a", 0.423, 0.2932, 0.0181], ["O", "2a", 0.5323, 0.0679, 0.2967], ["O", "2a", 0.6549, 0.4703, 0.8099], ["O", "2a", 0.8767, 0.0264, 0.6816], ["O", "2a", 0.9968, 0.4298, 0.1947]], "relaxed_in": "r²SCAN", "starting_structure": "a calculated one from the Materials Project", "slab": {"atoms": 120, "thickness_A": 24.2, "surface_cell": {"a": 8.1, "b": 8.1, "gamma": 92.5}}}, "values": {"mean_surface_energy_J_per_m2": null, "ionisation_energy_eV": null, "electron_affinity_eV": null}, "ground_state": {"method": "r²SCAN", "program": "dft", "energy_above_hull_meV_per_atom": 0, "magnetic_order": "antiferromagnetic"}, "notes_on_the_results": {"notes": ["As cut, the slab has an electric field inside, from a polar cut or from charge that passes between its sides, and it wasn't relaxed. Another termination of this face needn't have one. Such a field tilts a slab's levels, and makes its energy depend on its thickness. So its figures are unreliable, and none is given as a value.", "The remaining notes are on the crystal's structure and ground state.", "Without a U, the gap in r²SCAN of a compound with moments on an open d shell can be several times too narrow.", "The ground state leaves out spin–orbit coupling, which is strong on Ru, and can change or remove the moments, and with them the order and any gap."], "on_the_method": {"known_error": "None applies, since it gives no value."}}, "run_times": {"this_property": ["The learned potential PET-OMat, first guess at the structure, which DFT may not use (40 atoms): 10 s on 4 vCPUs (Intel Xeon).", "The learned potential PET-OMat, screening and relaxations of candidate slabs, 6 runs: from 12 s (at most 96 atoms) to 12 min (at most 200 atoms, 9 faces) on 16 vCPUs (AMD EPYC), summing to 26 min.", "r²SCAN relaxation in a fixed cell, 4 runs (4 k-points, spin-polarised, cell with vacuum): from 94 s (80 atoms, 6 steps) to 3.0 min (120 atoms, 7 steps) on 16 vCPUs (AMD EPYC), summing to 9.8 min.", "r²SCAN single point, 18 runs (spin-polarised): from 17 s (40 atoms, 3×3×3 k-mesh) to 15 min (200 atoms, 6 k-points, cell with vacuum) on 16 vCPUs, summing to 78 min.", "r²SCAN single point, 5 runs (spin-polarised, cell with vacuum): from 8.8 min (120 atoms, 49 k-points) to 36 min (200 atoms, 30 k-points) on 32 vCPUs, summing to 96 min.", "r²SCAN single point with band energies, 3 runs (spin-polarised): from 18 s (40 atoms, 16 k-points, bands at 1 k-point) to 7.8 min (120 atoms, 9 k-points, bands at 14 k-points, cell with vacuum) on 16 vCPUs (AMD EPYC), summing to 14 min.", "HSE06 single point with band energies (40 atoms, 16 k-points, bands at 3 k-points, spin-polarised): 76 s on 32 vCPUs (AMD EPYC).", "HSE06 single point, 2 runs (80 atoms, 4 k-points, spin-polarised, cell with vacuum): 5.7 to 6.3 min each on 16 vCPUs (AMD EPYC).", "Together these used 89 vCPU-hours.", "These runs were for 7 cuts of its faces together."]}}